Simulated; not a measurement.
{"formula": "NiTe2", "space_group": "P-3m1", "property": "electric field gradients and quadrupole couplings", "method": {"name": "r²SCAN+rVV10", "program": "our DFT code", "known_error": "In our tests on 74 crystals, 83 quadrupole couplings of various elements lay typically 10% from the measured ones, and within 25% four times in five, though small ones can be far off."}, "notes": ["The gradients are for atoms at rest. Vzz is the tensor's principal value of largest size. A coupling is the size of eQVzz/h, for the isotope's tabulated quadrupole moment Q (Stone, IAEA, INDC(NDS)-0833, 2021).", "Spin–orbit coupling is left out, which can move the gradients at and beside Te. In our tests it moved some heavy elements' by next to nothing, and Bi's in Bi₂Se₃ by over half.", "The gradient at Ni is less sure than the known error says. In our repeats of gradients over 0.3 × 10²¹ V/m² that passed our other checks, our DFT code's and VASP's sizes differed by over a quarter at 17 of 48 sites of Ni and 12 of 44 of Ir, against 4% of all others."], "caution": "Some of these results are doubtful; see the notes after them.", "values": {"sites": {"Ni": {"Vzz_1e21_V_per_m2": 0.88, "asymmetry": 0.0, "Vzz_axis": "along c", "isotope": "61Ni", "quadrupole_coupling_size_MHz": 3.46, "highest_NQR_line_MHz": 1.73}, "Te": {"Vzz_1e21_V_per_m2": 9.79, "asymmetry": 0.0}}}, "structure": {"cell": {"a": 3.85, "c": 5.288}, "sites": [["Ni", "1a", 0, 0, 0], ["Te", "2d", "1/3", "2/3", 0.2459]], "relaxed_in": "r²SCAN+rVV10", "starting_structure": "a measured one from the Crystallography Open Database"}, "ground_state": {"method": "r²SCAN+rVV10", "program": "our DFT code", "energy_above_hull_meV_per_atom": 0, "magnetic_order": "none"}, "notes_on_the_results": {"notes": ["By Löwdin's projections, Ni's d orbitals hold 8.84 electrons, and dxy + dx²−y² − (dxz + dyz)/2 − dz² is −0.02, with z along the axis of Vzz. These counts move charge from anions to cations, so they compare only between sites with like neighbours, and to about 0.03 electron. A positive imbalance makes Vzz more positive, but uneven p orbitals, which aren't counted, often outweigh it.", "At Te, a coarser mesh of k-points may change the gradient by up to a quarter, or by 0.04 × 10²¹ V/m² where it is small."]}, "run_times": {"this_property": ["Our DFT code, r²SCAN+rVV10 single point with electric field gradients, 2 runs (3 atoms): 7 s (6,174 k-points) and 16 s (17,661 k-points) on 16 vCPUs (AMD EPYC).", "Our DFT code, r²SCAN+rVV10 single point (3 atoms, 3,757 k-points): 15 s on 4 vCPUs (AMD EPYC).", "Together these used 7.1 vCPU-minutes."]}}